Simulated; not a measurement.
{"formula": "Bi2NiMnO6", "space_group": "C2/c", "property": "infrared spectrum", "method": {"name": "r²SCAN+U (U = 2.4 eV on Ni and 1.7 eV on Mn), from the harmonic vibrations at Γ and the Born charges, with those charges from Berry phases, and with the electronic permittivity in PBEsol+U (U = 3.9 eV on Mn and 6.2 eV on Ni)", "program": "dft", "known_error": "In our tests of r²SCAN on 200 measured infrared and Raman lines of 41 crystals, half of the frequencies were within 1.6% and nine in ten within 7%, soft ones worst, but no intensity was compared with a measurement; none of those tests was on a magnet."}, "notes": ["By symmetry, the optical modes are 13Ag + 14Bg, seen in Raman spectra alone; and 15Au + 15Bu, seen in infrared spectra alone.", "Only a few kinds of bond are examined in naming a mode's motion, so it may also stretch others.", "The magnetic order has less symmetry than the atoms, and the modes are averaged over its domains, so any splitting that it causes is left out.", "The lines are at their harmonic, transverse frequencies. Stability away from Γ wasn't calculated. Intensities are areas, averaged over directions and for a mole of the formula as it's written. A relative one has the largest as 100, and is null where symmetry forbids the line. Brackets give the direction of the field that is absorbed. Only the main shares of the kinetic energy are given.", "The values leave out spin–orbit coupling.", "The remaining notes are on the crystal's structure and ground state.", "In our tests on oxides, the gap in r²SCAN with a U missed measured ones by 0.5 eV on average, and was about as often too wide as too narrow.", "r²SCAN+U can choose the wrong magnetic order, or give one to a crystal that really has none."], "caution": "Some of these results are doubtful; see the notes after them.", "values": {"infrared_active_lines": 30, "strongest_line_cm-1": 418, "its_intensity_km_per_mol": 1226, "total_intensity_km_per_mol": 10381, "highest_polar_longitudinal_frequency_cm-1": 639, "lines": [{"frequency_cm-1": 62, "symmetry": "Ag", "relative_intensity": null, "raman_active": true, "kinetic_energy": "Bi 85%"}, {"frequency_cm-1": 64, "symmetry": "Au (∥ b)", "relative_intensity": 15, "raman_active": false, "kinetic_energy": "Bi 86%"}, {"frequency_cm-1": 72, "symmetry": "Bu (⊥ b)", "relative_intensity": 12, "raman_active": false, "kinetic_energy": "Bi 85%"}, {"frequency_cm-1": 76, "symmetry": "Bg", "relative_intensity": null, "raman_active": true, "kinetic_energy": "Bi 77%, O 19%"}, {"frequency_cm-1": 87, "symmetry": "Au (∥ b)", "relative_intensity": 7, "raman_active": false, "kinetic_energy": "Bi 71%, O 20%"}, {"frequency_cm-1": 91, "symmetry": "Bu (⊥ b)", "relative_intensity": 41, "raman_active": false, "kinetic_energy": "O 52%, Bi 23%, Mn 18%"}, {"frequency_cm-1": 93, "symmetry": "Au (∥ b)", "relative_intensity": 21, "raman_active": false, "kinetic_energy": "Bi 46%, O 34%, Mn 15%"}, {"frequency_cm-1": 98, "symmetry": "Bg", "relative_intensity": null, "raman_active": true, "kinetic_energy": "Bi 89%"}, {"frequency_cm-1": 102, "symmetry": "Ag", "relative_intensity": null, "raman_active": true, "kinetic_energy": "Bi 95%"}, {"frequency_cm-1": 103, "symmetry": "Bg", "relative_intensity": null, "raman_active": true, "kinetic_energy": "Bi 95%"}, {"frequency_cm-1": 107, "symmetry": "Ag", "relative_intensity": null, "raman_active": true, "kinetic_energy": "Bi 97%"}, {"frequency_cm-1": 136, "symmetry": "Bu (⊥ b)", "relative_intensity": 48, "raman_active": false, "kinetic_energy": "Bi 39%, O 28%, Mn 18%"}, {"frequency_cm-1": 144, "symmetry": "Bg", "relative_intensity": null, "raman_active": true, "kinetic_energy": "O 80%"}, {"frequency_cm-1": 180, "symmetry": "Au (∥ b)", "relative_intensity": 5, "raman_active": false, "kinetic_energy": "O 38%, Ni 26%, Mn 21%"}, {"frequency_cm-1": 199, "symmetry": "Ag", "relative_intensity": null, "raman_active": true, "kinetic_energy": "Ni 48%, O 39%"}, {"frequency_cm-1": 218, "symmetry": "Bu (⊥ b)", "relative_intensity": 2, "raman_active": false, "kinetic_energy": "Ni 40%, O 32%, Mn 18%"}, {"frequency_cm-1": 221, "symmetry": "Bg", "relative_intensity": null, "raman_active": true, "kinetic_energy": "Ni 81%"}, {"frequency_cm-1": 230, "symmetry": "Bg", "relative_intensity": null, "raman_active": true, "kinetic_energy": "Ni 79%"}, {"frequency_cm-1": 231, "symmetry": "Ag", "relative_intensity": null, "raman_active": true, "kinetic_energy": "O 57%, Ni 39%"}, {"frequency_cm-1": 231, "symmetry": "Au (∥ b)", "relative_intensity": 12, "raman_active": false, "kinetic_energy": "O 44%, Ni 35%, Mn 19%"}, {"frequency_cm-1": 247, "symmetry": "Bu (⊥ b)", "relative_intensity": 57, "raman_active": false, "kinetic_energy": "Ni 49%, O 47%"}, {"frequency_cm-1": 265, "symmetry": "Bu (⊥ b)", "relative_intensity": 53, "raman_active": false, "kinetic_energy": "Ni 48%, O 37%"}, {"frequency_cm-1": 269, "symmetry": "Bg", "relative_intensity": null, "raman_active": true, "kinetic_energy": "O 90%"}, {"frequency_cm-1": 279, "symmetry": "Ag", "relative_intensity": null, "raman_active": true, "kinetic_energy": "O 95%"}, {"frequency_cm-1": 280, "symmetry": "Au (∥ b)", "relative_intensity": 51, "raman_active": false, "kinetic_energy": "O 54%, Ni 23%, Mn 17%"}, {"frequency_cm-1": 290, "symmetry": "Bu (⊥ b)", "relative_intensity": 7, "raman_active": false, "kinetic_energy": "O 80%"}, {"frequency_cm-1": 297, "symmetry": "Au (∥ b)", "relative_intensity": 1, "raman_active": false, "kinetic_energy": "O 58%, Mn 40%"}, {"frequency_cm-1": 315, "symmetry": "Bu (⊥ b)", "relative_intensity": 6, "raman_active": false, "kinetic_energy": "O 64%, Mn 24%"}, {"frequency_cm-1": 320, "symmetry": "Bg", "relative_intensity": null, "raman_active": true, "kinetic_energy": "O 90%"}, {"frequency_cm-1": 329, "symmetry": "Au (∥ b)", "relative_intensity": 8, "raman_active": false, "kinetic_energy": "O 78%, Mn 20%"}, {"frequency_cm-1": 339, "symmetry": "Ag", "relative_intensity": null, "raman_active": true, "kinetic_energy": "O 99%"}, {"frequency_cm-1": 357, "symmetry": "Ag", "relative_intensity": null, "raman_active": true, "kinetic_energy": "O 97%"}, {"frequency_cm-1": 361, "symmetry": "Bg", "relative_intensity": null, "raman_active": true, "kinetic_energy": "O 99%"}, {"frequency_cm-1": 370, "symmetry": "Bu (⊥ b)", "relative_intensity": 2, "raman_active": false, "kinetic_energy": "O 70%, Mn 29%"}, {"frequency_cm-1": 377, "symmetry": "Au (∥ b)", "relative_intensity": 24, "raman_active": false, "kinetic_energy": "O 77%, Mn 22%"}, {"frequency_cm-1": 397, "symmetry": "Au (∥ b)", "relative_intensity": 24, "raman_active": false, "kinetic_energy": "O 62%, Mn 36%"}, {"frequency_cm-1": 401, "symmetry": "Ag", "relative_intensity": null, "raman_active": true, "kinetic_energy": "O 99%"}, {"frequency_cm-1": 404, "symmetry": "Bu (⊥ b)", "relative_intensity": 94, "raman_active": false, "kinetic_energy": "O 53%, Mn 46%"}, {"frequency_cm-1": 404, "symmetry": "Au (∥ b)", "relative_intensity": 18, "raman_active": false, "kinetic_energy": "O 81%, Mn 18%"}, {"frequency_cm-1": 417, "symmetry": "Bg", "relative_intensity": null, "raman_active": true, "kinetic_energy": "O 98%"}, {"frequency_cm-1": 418, "symmetry": "Bu (⊥ b)", "relative_intensity": 100, "raman_active": false, "kinetic_energy": "O 51%, Mn 48%"}, {"frequency_cm-1": 445, "symmetry": "Ag", "relative_intensity": null, "raman_active": true, "kinetic_energy": "O 100%"}, {"frequency_cm-1": 469, "symmetry": "Bu (⊥ b)", "relative_intensity": 7, "raman_active": false, "kinetic_energy": "O 85%"}, {"frequency_cm-1": 470, "symmetry": "Au (∥ b)", "relative_intensity": 41, "raman_active": false, "kinetic_energy": "O 74%, Mn 26%", "motion": "stretches Mn–O"}, {"frequency_cm-1": 477, "symmetry": "Bg", "relative_intensity": null, "raman_active": true, "kinetic_energy": "O 99%", "motion": "stretches Mn–O"}, {"frequency_cm-1": 484, "symmetry": "Ag", "relative_intensity": null, "raman_active": true, "kinetic_energy": "O 100%", "motion": "stretches Mn–O"}, {"frequency_cm-1": 485, "symmetry": "Bu (⊥ b)", "relative_intensity": 45, "raman_active": false, "kinetic_energy": "O 82%, Mn 18%", "motion": "stretches Mn–O"}, {"frequency_cm-1": 488, "symmetry": "Au (∥ b)", "relative_intensity": 43, "raman_active": false, "kinetic_energy": "O 77%, Mn 22%", "motion": "stretches Mn–O"}, {"frequency_cm-1": 512, "symmetry": "Bg", "relative_intensity": null, "raman_active": true, "kinetic_energy": "O 97%"}, {"frequency_cm-1": 519, "symmetry": "Ag", "relative_intensity": null, "raman_active": true, "kinetic_energy": "O 99%", "motion": "stretches Mn–O"}, {"frequency_cm-1": 536, "symmetry": "Bg", "relative_intensity": null, "raman_active": true, "kinetic_energy": "O 99%", "motion": "stretches Mn–O"}, {"frequency_cm-1": 543, "symmetry": "Bu (⊥ b)", "relative_intensity": 55, "raman_active": false, "kinetic_energy": "O 88%", "motion": "stretches Mn–O"}, {"frequency_cm-1": 546, "symmetry": "Bu (⊥ b)", "relative_intensity": 33, "raman_active": false, "kinetic_energy": "O 92%", "motion": "stretches Mn–O"}, {"frequency_cm-1": 555, "symmetry": "Au (∥ b)", "relative_intensity": 14, "raman_active": false, "kinetic_energy": "O 94%", "motion": "stretches Mn–O"}, {"frequency_cm-1": 625, "symmetry": "Bg", "relative_intensity": null, "raman_active": true, "kinetic_energy": "O 98%", "motion": "stretches Mn–O"}, {"frequency_cm-1": 632, "symmetry": "Ag", "relative_intensity": null, "raman_active": true, "kinetic_energy": "O 100%", "motion": "stretches Mn–O"}, {"frequency_cm-1": 639, "symmetry": "Au (∥ b)", "relative_intensity": 0, "raman_active": false, "kinetic_energy": "O 84%, Mn 15%", "motion": "stretches Mn–O"}]}, "structure": {"cell": {"a": 9.479, "b": 5.432, "c": 9.583, "beta": 107.8}, "sites": [["Bi", "8f", 0.1324, 0.2206, 0.6248], ["Ni", "4e", 0, 0.2379, 0.25], ["Mn", "4c", 0.25, 0.25, 0], ["O", "8f", 0.0912, 0.1938, 0.0819], ["O", "8f", 0.1512, 0.0382, 0.8426], ["O", "8f", 0.1604, 0.4648, 0.3862]], "relaxed_in": "r²SCAN+U (U = 2.4 eV on Ni and 1.7 eV on Mn)", "starting_structure": "a calculated one from the Materials Project"}, "ground_state": {"method": "r²SCAN+U", "program": "dft", "energy_above_hull_meV_per_atom": 15, "magnetic_order": "ferromagnetic"}, "notes_on_the_results": {"notes": ["HSE06 gave no electronic permittivity. The response to a field didn't converge with the k-points of our usual mesh, and no finer one was run. So PBEsol stood in for HSE06, with a U of 3.9 eV on Mn and 6.2 eV on Ni. In our tests PBEsol+U's value was 8 to 34% above HSE06's in seven magnets, and 81% in one with a narrow gap, so it doesn't compare well with another crystal's in HSE06.", "The second strongest line, at 404 cm⁻¹, is 94% as strong as the strongest, so a small error could make them change places.", "The Born charges, as means over directions and each element's atoms, are 4.78 for Bi, 2.55 for Ni, 4.09 for Mn and −2.70 for O. A line's dipole needn't follow from the mean Born charges, since their principal values run from 2.95 to 4.99 for Mn and from −3.90 to −1.89 for O.", "The remaining notes are on the crystal's structure and ground state.", "The crystal's relaxation began in space group C2 with 20 atoms in the primitive cell, and ended within 0.03 Å of the higher symmetry of space group C2/c.", "The gap depends on the magnetic order: on the k-points of the final runs in r²SCAN+U, an order with opposed spins at +13.3 meV per Ni or Mn atom has a gap about 0.3 eV wider than the given order's."]}, "run_times": {"this_property": ["r²SCAN+U finite-difference Γ-point phonons with their ground state (20 atoms, 96 k-points, spin-polarised): 39 min on 16 vCPUs (AMD EPYC).", "r²SCAN+U single point with Berry-phase polarisation, 61 runs (20 atoms, 196 k-points, spin-polarised): 2.2 to 6.0 min each on 16 vCPUs, summing to 4.0 h.", "HSE06 single point (20 atoms, 32 k-points, spin-polarised): 95 s on 16 vCPUs (AMD EPYC).", "HSE06 DFPT permittivity and Born charges with their ground state (20 atoms, 32 k-points, spin-polarised): 49 min on 32 vCPUs (AMD EPYC).", "PBEsol+U single point (20 atoms, 48 k-points, spin-polarised): 29 s on 4 vCPUs (AMD EPYC).", "PBEsol+U single point (20 atoms, 192 k-points, spin-polarised): 29 s on 16 vCPUs (AMD EPYC).", "PBEsol+U single point with band energies, 2 runs (20 atoms, 192 k-points, spin-polarised): 36 s (bands at 29 k-points) and 68 s (bands at 163 k-points) on 16 vCPUs (AMD EPYC).", "PBEsol+U DFPT permittivity and Born charges with their ground state (20 atoms, 96 k-points, 640-point k-mesh for the field's response in a reduced basis, spin-polarised): 15 min on 32 vCPUs (Intel Xeon).", "Together these used 109 vCPU-hours."]}}